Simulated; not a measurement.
{"formula": "Ba2CrTaO6", "space_group": "Fm-3m", "property": "refractive index and optical absorption", "method": {"name": "r²SCAN+U by independent particles, moved to HSE06's gap, without excitons, local fields, phonons or spin–orbit coupling", "program": "dft", "known_error": "We have no test on magnets, and in our tests on 54 other crystals with direct gaps over 1.2 eV, it missed the refractive index measured below the gap by 3% on average."}, "notes": ["In a magnet one shift for all transitions is crude, and those within an ion's own shell, which colour many such crystals, are missing. Its magnetic order, with its orbitals, has less symmetry than the given structure, and so adds to any difference between polarisations. Domains, or warmth, would average that part out.", "The onsets share the error of HSE06's gap. In our tests on 44 magnetic insulators of 3d metals, HSE06 missed the measured gap, mostly an edge of absorption, by 0.7 eV on average, and was usually too wide.", "The remaining notes are on the crystal's structure and ground state.", "In our tests on oxides, the gap in r²SCAN with a U missed measured ones by 0.5 eV on average, and was about as often too wide as too narrow.", "r²SCAN+U can choose the wrong magnetic order, or give one to a crystal that really has none."], "caution": "Some of these results are doubtful; see the notes after them.", "values": {"refractive_index_at_long_wavelengths": 2.14, "electronic_permittivity": 4.59, "refractive_index_at_589_nm": 2.19, "abbe_number": 31, "onset_of_direct_absorption_at_1_per_μm_eV": 4.69, "onset_above_band_gap_eV": 0.69, "onset_of_direct_absorption_at_10_per_μm_eV": 5.09, "direct_absorption_at_589_nm_per_μm": 0, "efficiency_of_an_ideal_solar_cell_0.5_μm_thick_by_direct_absorption_percent": 0.0}, "structure": {"cell": {"a": 8.061}, "sites": [["Ba", "8c", 0.25, 0.25, 0.25], ["Cr", "4a", 0, 0, 0], ["Ta", "4b", 0.5, 0.5, 0.5], ["O", "24e", 0.2519, 0, 0]], "relaxed_in": "r²SCAN+U (U = 1 eV on Cr)", "starting_structure": "a calculated one from the Alexandria database"}, "ground_state": {"method": "r²SCAN+U", "program": "dft", "energy_above_hull_meV_per_atom": 0, "magnetic_order": "antiferromagnetic"}, "notes_on_the_results": {"notes": ["Every transition is moved up by 1.26 eV, which makes the least direct gap 4.19 eV, as in HSE06. The band gap in HSE06 is 4.00 eV, and without phonons nothing is absorbed between the two.", "The transition across r²SCAN+U's least direct gap is forbidden or nearly so: its Kane energy 2|p|²/m is under 0.01 eV. The first transition at that point whose mean Kane energy is 1 eV or more lies 1.45 eV higher.", "Direct absorption that is under 1 per μm, but can still matter in a thick piece, begins at the least direct gap of 4.19 eV.", "Some polarisation reaches 1 per μm at 4.62 eV, and at 4.78 eV all of them do, a spread of 0.16 eV.", "Up to 11 eV, the mean ε₂, smoothed, has peaks of 3.2 at 5.3 eV and 7.7 at 7.3 eV.", "The order of its spins splits polarisations that the given structure makes alike, so the spread of the onsets is unsure, and the birefringence may owe something to that order.", "The remaining notes are on the crystal's structure and ground state.", "In rougher runs, whose k-points may differ, another magnetic order has nearly the lowest one's energy, and a gap in r²SCAN+U that is about 0.5 eV wider."]}, "run_times": {"this_property": ["HSE06 single point with band energies (20 atoms, 32 k-points, bands at 2 k-points, spin-polarised): 39 s on 16 vCPUs (AMD EPYC).", "r²SCAN+U single point with independent-particle optics, 2 runs (20 atoms, 216 k-points, spin-polarised): 48 s (1 k-point for the optics, 71 empty bands) and 27 min (98 empty bands) on 16 vCPUs (AMD EPYC).", "Together these used 7.5 vCPU-hours."]}}